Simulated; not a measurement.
{"material": "amorphous Ga₂₀Ge₁₈S₆₂", "nominal_atomic_percent": {"Ga": 20.0, "Ge": 18.0, "S": 62.0}, "how_its_cells_were_made": "A learned potential (a NEP) cooled 6 melts of about 100 atoms (starting temperature 1200 K) at 0.7 K/ps, under 0.3 GPa, and another, PET-MAD, annealed them. VASP, in r²SCAN+rVV10 without spin, then relaxed each glass's atoms and volume at 0 K. The melts were cooled under a load, which was chosen to bring six trial glasses near their measured densities. So fast a quench leaves more disorder than a real glass has, and the composition may really crystallise or unmix.", "cell": "Number 6 of 6. One cell's values scatter about the glass's.", "atoms_in_the_cell": {"Ga": 20, "Ge": 18, "S": 62}, "structure": {"method": "A learned potential's quench, last relaxed in r²SCAN+rVV10 by our DFT code.", "cubic_cell_side_angstrom": 13.545, "positions_angstrom": {"Ga": [[1.44, 9.06, 6.15], [1.44, 4.9, 5.85], [2.35, 2.99, 2.69], [4.32, 9.38, 13.5], [7.28, 3.29, 6.72], [1.46, 7.3, 8.95], [4.18, 11.07, 5.58], [12.67, 13.16, 10.95], [10.28, 2.61, 0.94], [0.9, 9.3, 0.72], [9.76, 10.48, 11.11], [7.47, 13.34, 5.71], [12.48, 3.05, 3.09], [2.38, 0.39, 10.67], [2.69, 7.02, 12.02], [4.86, 5.62, 1.43], [1.79, 0.04, 7.25], [10.0, 1.99, 4.36], [4.15, 2.11, 13.28], [5.11, 12.01, 1.94]], "Ge": [[3.56, 10.5, 9.31], [10.71, 9.43, 0.59], [13.21, 9.72, 3.21], [10.37, 7.85, 7.09], [4.25, 1.16, 5.14], [5.47, 12.59, 12.08], [8.17, 5.52, 9.32], [9.47, 7.06, 12.12], [8.18, 10.32, 6.4], [4.78, 4.79, 4.8], [7.88, 0.14, 0.74], [7.21, 9.41, 8.43], [13.32, 1.74, 8.51], [10.83, 4.38, 7.25], [12.89, 6.86, 11.99], [9.18, 12.99, 9.15], [7.09, 3.44, 13.48], [0.45, 1.29, 0.23]], "S": [[10.32, 4.89, 9.35], [3.3, 3.97, 0.86], [4.07, 13.26, 0.2], [4.04, 12.8, 3.93], [12.96, 6.98, 9.81], [1.54, 0.96, 2.13], [2.04, 1.81, 8.81], [1.01, 5.9, 13.03], [7.8, 11.09, 9.9], [5.87, 1.24, 6.79], [4.09, 6.34, 3.43], [9.98, 0.44, 1.32], [7.58, 6.1, 11.38], [8.0, 1.08, 4.04], [6.56, 1.82, 1.39], [13.04, 3.71, 7.36], [6.75, 3.92, 8.82], [9.56, 2.57, 6.66], [10.58, 5.9, 5.73], [0.71, 11.18, 1.94], [12.1, 1.23, 4.27], [3.57, 12.19, 7.46], [3.35, 9.13, 5.04], [10.27, 3.86, 2.94], [11.15, 11.78, 9.78], [7.3, 11.86, 1.8], [13.11, 13.42, 7.36], [7.51, 13.54, 12.07], [3.26, 6.52, 9.93], [9.12, 3.22, 12.66], [4.22, 9.99, 2.06], [5.54, 3.21, 11.91], [9.26, 12.34, 6.78], [1.1, 12.19, 10.46], [9.93, 11.25, 13.17], [7.05, 5.16, 1.34], [7.98, 7.26, 7.85], [5.74, 10.39, 12.07], [1.53, 9.55, 8.39], [12.72, 13.16, 13.24], [6.53, 11.27, 5.16], [10.99, 9.84, 2.72], [3.55, 4.58, 6.62], [0.69, 6.84, 6.7], [9.04, 7.93, 0.56], [13.13, 10.09, 5.39], [2.13, 1.43, 5.5], [12.65, 3.09, 0.74], [12.55, 9.06, 12.81], [0.81, 4.41, 3.67], [2.25, 9.33, 12.43], [6.94, 4.8, 5.1], [10.12, 8.39, 10.49], [4.68, 7.09, 13.2], [11.14, 5.62, 12.54], [4.6, 0.05, 10.31], [12.13, 1.77, 10.33], [1.96, 2.06, 12.21], [4.52, 2.77, 3.6], [5.09, 9.11, 8.06], [0.53, 7.83, 2.41], [9.3, 8.89, 5.23]]}}, "density": {"method": "The volume that VASP's r²SCAN+rVV10 gave after the learned potential's quench.", "known_error": "It was about 4% under the measured density in 32 chalcogenide glasses and films.", "g_per_cm3": 3.13}, "thermal_conductivity": {"method": "Calculated by the harmonic theory of Allen and Feldman, in r²SCAN+rVV10 without spin, by our plane-wave PAW DFT code. That relaxed the cell's atoms again at its volume, to 0.003 eV/Å, and found its force constants by perturbation theory, at 420 eV and Γ. They were interpolated to 4×4×4 wavevectors, with the long-ranged forces of the Born charges. A mode's diffusivity sums its couplings to the others by the heat flux, and we gave that sum's delta function a Gaussian's standard deviation of 0.64 meV, which is four spacings of the lower half of the modes. The modes have Bose–Einstein statistics, and the structure is frozen at every temperature. Anharmonicity, the long free paths of sound waves, any electrons' heat and a film's interfaces are left out.", "known_error": "It usually reads low, and it failed its check on changes. For about 35 chalcogenide glasses and films at room temperature, it gave a median of about 0.75 of the measured value, and 0.6 to 1.15 for eight in ten. Most bulk selenides read about 0.7, as did Ge₂Sb₂Te₅, the best-measured film, while one laboratory's films and two Te-rich glasses mostly read high. It followed the changes among bulk Ge–Ga–Se glasses, but among like tellurides it did worse than assuming none. Other temperatures are unchecked, and many such glasses soften or crystallise below 600 K.", "cautions": ["Some of these results are doubtful; see the notes after them."], "at_300_k_w_per_m_k": 0.261, "along_x_y_and_z_at_300_k_w_per_m_k": [0.278, 0.229, 0.276], "by_temperature_w_per_m_k": {"100 K": 0.202, "150 K": 0.231, "200 K": 0.246, "250 K": 0.255, "300 K": 0.261, "400 K": 0.267, "500 K": 0.27, "600 K": 0.272}, "notes_on_the_results": {"cautions": ["In this cell, some interpolated modes away from Γ are imaginary, and are left out.", "It had an imaginary mode of 0.5 cm⁻¹ at Γ, and was pushed along that and relaxed again."]}}, "dielectric_response": {"method": "Perturbation theory in r²SCAN+rVV10 by our DFT code, on one shifted k-point, with the ions' part from the harmonic modes at Γ. One soft mode can dominate that part in a cell.", "known_error": "These weren't checked against measurements, and defect levels in a quenched cell's gap can inflate them. In 99 chalcogenide cells the electronic constant was a median 6% above that of a method in VASP, and the static one 9%.", "electronic_dielectric_constant": 5.31, "static_dielectric_constant": 14.4, "mean_born_charges_e": {"Ga": 2.57, "Ge": 2.56, "S": -1.57}}, "run_times": ["r²SCAN+rVV10 relaxation, perturbation theory with a field and Allen–Feldman sums in our DFT code (100 atoms): 1,530 s on 16 vCPUs (AMD EPYC)."]}